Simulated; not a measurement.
{"formula": "C6H14Cl5MoN2O2", "space_group": "P-1", "property": "refractive index and optical absorption", "method": {"name": "r²SCAN+rVV10 by independent particles, moved to HSE06's gap, without excitons, local fields, phonons or spin–orbit coupling", "program": "dft", "known_error": "We have no test on magnets, and in our tests on 54 other crystals with direct gaps over 1.2 eV, it missed the refractive index measured below the gap by 3% on average."}, "notes": ["In a magnet one shift for all transitions is crude, and those within an ion's own shell, which colour many such crystals, are missing.", "The onsets share the error of HSE06's gap. In our one test on a magnet of a 4d or 5d metal HSE06's gap was about 2 eV wider than the measured one, and in 44 magnetic insulators of 3d metals it missed by 0.7 eV on average.", "Coordinates of k are in the reciprocal axes of the conventional cell.", "The remaining notes are on the crystal's structure and ground state.", "Without a U, the gap in r²SCAN+rVV10 of a compound with moments on an open d shell can be several times too narrow.", "r²SCAN+rVV10 can choose the wrong magnetic order, or give one to a crystal that really has none."], "caution": "Some of these results are doubtful; see the notes after them.", "values": {"refractive_index_at_long_wavelengths": 1.76, "electronic_permittivity": 3.1, "refractive_index_at_589_nm": 1.8, "refractive_index_at_589_nm_by_polarisation": {"at 26° from a": 1.75, "at 52° from c": 1.79, "at 37° from b": 1.86}, "birefringence_at_long_wavelengths": 0.106, "birefringence_at_589_nm": 0.114, "abbe_number": 25, "onset_of_direct_absorption_at_1_per_μm_eV": 3.69, "onset_above_band_gap_eV": 0.71, "onset_of_direct_absorption_at_10_per_μm_eV": 4.56, "direct_absorption_at_589_nm_per_μm": 0, "efficiency_of_an_ideal_solar_cell_0.5_μm_thick_by_direct_absorption_percent": 1.1}, "structure": {"cell": {"a": 8.692, "b": 8.903, "c": 11.248, "alpha": 96.73, "beta": 102.8, "gamma": 120.18}, "sites": [["N", "2i", 0.0187, 0.3224, 0.23], ["N", "2i", 0.4298, 0.248, 0.7747], ["H", "2i", 0.126, 0.5593, 0.3683], ["H", "2i", 0.0831, 0.6315, 0.6269], ["H", "2i", 0.0988, 0.7189, 0.9636], ["H", "2i", 0.0308, 0.1437, 0.107], ["H", "2i", 0.021, 0.5046, 0.8646], ["H", "2i", 0.1347, 0.3841, 0.4257], ["H", "2i", 0.2306, 0.7016, 0.8678], ["H", "2i", 0.2662, 0.9679, 0.698], ["H", "2i", 0.2805, 0.0501, 0.8568], ["H", "2i", 0.2672, 0.1522, 0.5877], ["H", "2i", 0.2981, 0.5945, 0.0982], ["H", "2i", 0.4803, 0.6416, 0.032], ["H", "2i", 0.4752, 0.0536, 0.8282], ["H", "2i", 0.4162, 0.4791, 0.1217], ["Mo", "2i", 0.2143, 0.9514, 0.2732], ["C", "2i", 0.0518, 0.4143, 0.3576], ["C", "2i", 0.0646, 0.2035, 0.2074], ["C", "2i", 0.0889, 0.6489, 0.8733], ["C", "2i", 0.357, 0.0661, 0.7896], ["C", "2i", 0.3695, 0.2696, 0.6673], ["C", "2i", 0.432, 0.6056, 0.1119], ["O", "2i", 0.1404, 0.1596, 0.2925], ["O", "2i", 0.2608, 0.7919, 0.2465], ["Cl", "2i", 0.0698, 0.8603, 0.4299], ["Cl", "2i", 0.0956, 0.2271, 0.8836], ["Cl", "2i", 0.3393, 0.0968, 0.1183], ["Cl", "2i", 0.4408, 0.4729, 0.6428], ["Cl", "2i", 0.4996, 0.1761, 0.4336]], "relaxed_in": "r²SCAN+rVV10", "starting_structure": "a measured one from the Crystallography Open Database"}, "ground_state": {"method": "r²SCAN+rVV10", "program": "dft", "energy_above_hull_meV_per_atom": 184, "magnetic_order": "antiferromagnetic", "kind_of_order_is_decided_in_this_method": false}, "notes_on_the_results": {"notes": ["Every transition is moved up by 1.19 eV, which makes the least direct gap 2.99 eV, as in HSE06. That is also its band gap, to within 0.02 eV.", "The transition across r²SCAN+rVV10's least direct gap, at the zone-boundary point k = (0, 0.5, −0.5), is forbidden or nearly so: its Kane energy 2|p|²/m is under 0.01 eV. No transition at that point up to 3.0 eV higher has a mean Kane energy of 1 eV.", "Direct absorption that is under 1 per μm, but can still matter in a thick piece, begins at the least direct gap of 2.99 eV.", "Some polarisation reaches 1 per μm at 2.99 eV, but from 3.17 to 3.56 eV none does, and only at 4.30 eV do they all. The first polarisation lies at 36° from c and the last at 33° from b, 84° apart. In between, the strongest absorption falls back to 0.00 per μm, at 4.04 eV.", "Up to 10 eV, the mean ε₂, smoothed by 0.1 eV, has peaks of 0.15 at 3.8 eV, 1.9 at 5.0 eV, 3.2 at 6.7 eV and 3.7 at 7.7 eV.", "Sunlight (AM1.5G) offers 2.0 mA/cm² above the band gap of 2.98 eV, of which a film 500 nm thick on a mirror, with no reflection at its front, absorbs 0.5. With only the radiative loss of a perfect absorber with that gap, a film's efficiency would be 1.1%.", "A weaker band lies below the main absorption, and the onset at 1 per μm may be either's.", "The remaining notes are on the crystal's structure and ground state.", "The magnetic order is undecided, since the lowest states are too close to rank with confidence.", "The gap depends on the order: in r²SCAN+rVV10 and on the same k-points, another state, with a net moment of 1.0 μB per formula unit, has a gap that is 0.07 eV narrower."]}, "run_times": {"this_property": ["HSE06 single point with band energies (60 atoms, 18 k-points, bands at 7 k-points, spin-polarised): 2.9 min on 32 vCPUs (Intel Xeon).", "r²SCAN+rVV10 single point with independent-particle optics (60 atoms, 75 k-points, 279 bands, k·p interpolation between the k-points, spin-polarised): 4.6 min on 16 vCPUs (AMD EPYC).", "r²SCAN+rVV10 single point with independent-particle optics (60 atoms, 75 k-points, 1 k-point for the optics, 91 empty bands, spin-polarised): 2.3 min on 16 vCPUs (AMD EPYC).", "Together these used 3.4 vCPU-hours."]}}